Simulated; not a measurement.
{"material": "amorphous Zr₄₁Si₃₃Hf₂₆ oxide", "nominal_atomic_percent": {"Hf": 8.67, "O": 66.67, "Si": 11.0, "Zr": 13.67}, "how_its_cells_were_made": "The learned potential PET-MAD-S 1.6 cooled 6 melts of about 100 atoms (starting temperature 4100 to 4400 K) at 90 to 97 K/ps, with its pressure corrected to DFT's, to 45% of their starting temperature, and then to 300 K in a few ps. VASP, in r²SCAN+rVV10 without spin, then relaxed each glass's atoms and volume at 0 K. Springs kept the hot anions from pairing. So fast a quench leaves more disorder than a real glass has, and the composition may really crystallise or unmix.", "cell": "Number 5 of 6. One cell's values scatter about the glass's.", "atoms_in_the_cell": {"Hf": 9, "O": 68, "Si": 11, "Zr": 14}, "structure": {"method": "A learned potential's quench, last relaxed in r²SCAN+rVV10 by our DFT code.", "cubic_cell_side_angstrom": 10.966, "positions_angstrom": {"Hf": [[1.54, 6.66, 4.0], [2.95, 4.27, 6.38], [1.26, 10.69, 4.58], [5.54, 8.78, 10.18], [9.56, 7.17, 6.5], [5.04, 3.86, 1.92], [2.82, 6.95, 8.21], [6.92, 0.67, 7.71], [9.21, 10.66, 5.53]], "O": [[2.1, 5.04, 8.23], [0.32, 0.47, 0.09], [4.93, 0.88, 7.67], [6.42, 1.22, 9.71], [7.12, 0.12, 5.78], [6.71, 7.11, 9.9], [3.04, 5.9, 10.3], [8.83, 8.76, 5.74], [0.36, 2.79, 1.64], [7.4, 10.01, 3.42], [7.53, 2.52, 7.68], [6.59, 1.16, 2.32], [1.0, 3.65, 6.41], [2.73, 6.87, 2.17], [9.6, 4.02, 7.71], [4.29, 9.58, 6.11], [5.23, 5.68, 0.88], [4.15, 7.93, 0.55], [10.84, 7.29, 2.46], [7.93, 6.32, 7.16], [9.88, 9.43, 1.34], [8.97, 10.85, 7.72], [8.39, 1.33, 4.19], [0.19, 2.18, 8.56], [5.08, 9.77, 2.46], [10.75, 7.58, 10.62], [3.81, 2.64, 6.02], [0.43, 7.22, 7.81], [5.65, 7.25, 6.01], [10.82, 6.48, 5.05], [2.9, 7.28, 6.18], [3.19, 4.6, 1.47], [0.7, 5.09, 3.01], [9.39, 8.33, 8.61], [9.16, 1.14, 1.27], [4.64, 7.76, 8.56], [6.97, 9.66, 8.72], [1.98, 8.28, 9.43], [4.9, 1.95, 0.63], [1.72, 8.76, 3.92], [3.0, 10.79, 1.27], [2.67, 4.96, 4.52], [3.78, 2.64, 2.96], [1.1, 4.02, 10.41], [5.42, 0.98, 4.29], [8.72, 5.78, 1.37], [7.31, 4.71, 9.21], [0.13, 10.02, 6.2], [8.23, 6.31, 4.48], [1.09, 1.88, 3.9], [4.49, 5.29, 7.45], [8.88, 10.58, 10.21], [6.87, 3.66, 0.9], [10.39, 10.85, 3.82], [2.31, 0.71, 9.14], [6.8, 9.57, 0.64], [10.32, 1.6, 6.31], [1.44, 8.93, 1.1], [2.12, 0.52, 6.3], [4.23, 10.3, 10.01], [4.32, 7.8, 4.01], [3.55, 3.28, 9.56], [3.15, 10.91, 3.86], [9.42, 3.7, 3.52], [8.87, 2.84, 10.06], [0.32, 9.84, 9.09], [5.74, 4.83, 3.48], [6.71, 7.63, 2.43]], "Si": [[10.73, 2.97, 7.14], [6.6, 9.22, 2.21], [10.96, 8.19, 1.16], [3.62, 6.27, 0.89], [9.84, 10.79, 0.52], [2.47, 4.45, 9.71], [8.31, 3.55, 8.63], [4.26, 8.07, 5.62], [0.16, 8.17, 9.11], [6.98, 0.57, 3.97], [8.61, 9.71, 8.85]], "Zr": [[10.11, 1.93, 3.18], [6.33, 6.58, 4.1], [4.43, 0.81, 2.37], [7.22, 5.61, 0.2], [9.63, 5.64, 3.19], [0.69, 0.35, 7.71], [4.29, 1.39, 9.57], [7.2, 1.75, 0.47], [3.19, 8.92, 2.43], [6.14, 6.33, 7.95], [10.85, 2.52, 10.68], [1.91, 3.54, 2.95], [2.17, 10.11, 10.46], [4.08, 0.64, 5.79]]}}, "density": {"method": "The volume that VASP's r²SCAN+rVV10 gave after the learned potential's quench.", "known_error": "It was 4% from the measured density (root mean square) in 45 oxide glasses and dense films.", "g_per_cm3": 5.39}, "thermal_conductivity": {"method": "Calculated by the harmonic theory of Allen and Feldman, in r²SCAN+rVV10 without spin, by our plane-wave PAW DFT code. That relaxed the cell's atoms again at its volume, to 0.003 eV/Å, and found its force constants by perturbation theory, at 500 eV and Γ. They were interpolated to 4×4×4 wavevectors, with the long-ranged forces of the Born charges. A mode's diffusivity sums its couplings to the others by the heat flux, and we gave that sum's delta function a Gaussian's standard deviation of 1.2 meV, which is four spacings of the lower half of the modes. The modes have Bose–Einstein statistics, and the structure is frozen at every temperature. Anharmonicity, the long free paths of sound waves, any electrons' heat and a film's interfaces are left out.", "known_error": "It usually reads low, and it failed its check on films. For about 55 bulk oxide glasses at room temperature, it gave a median 0.8 of the measured value, and 0.65 to 1.1 for eight in ten. About a quarter of those were measured as diffusivities, which we multiplied by our own heat capacities. For 19 oxide and nitride films the median was 0.8 too, but that range was 0.5 to 1.6, and it predicted the changes between one laboratory's films no better than assuming none. In–Zn and In–Ga–Zn oxides read 0.45 to 0.75, and no oxide of Hf or Zr could be checked. Other temperatures are nearly unchecked, and the cold values can be much lower still, as Si₃N₄'s was at 100 K.", "at_300_k_w_per_m_k": 0.765, "along_x_y_and_z_at_300_k_w_per_m_k": [0.754, 0.769, 0.772], "by_temperature_w_per_m_k": {"100 K": 0.373, "150 K": 0.521, "200 K": 0.628, "250 K": 0.707, "300 K": 0.765, "400 K": 0.841, "500 K": 0.885, "600 K": 0.912}}, "dielectric_response": {"method": "Perturbation theory in r²SCAN+rVV10 by our DFT code, on a shifted 2×2×2 mesh, with the ions' part from the harmonic modes at Γ. One soft mode can dominate that part in a cell.", "known_error": "These weren't themselves checked against measurements. In 356 oxide cells both constants were a median 2% above those of a method in VASP, whose static constant erred by about 25% against measured oxides. That one was 1.6 to 1.8 times too high for five of nine films with much La or Zr, and only 0.4 to 0.6 of the four highest measured constants, those of Nb₂O₅, SrTa₂O₆, LaLuO₃ and a bismuth borate.", "electronic_dielectric_constant": 3.7, "static_dielectric_constant": 13.5, "mean_born_charges_e": {"Hf": 4.89, "O": -2.24, "Si": 3.57, "Zr": 4.93}}, "run_times": ["r²SCAN+rVV10 relaxation, perturbation theory with a field and Allen–Feldman sums in our DFT code (102 atoms): 704 s on 16 vCPUs (AMD EPYC)."]}